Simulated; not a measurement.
{"material": "A free film of polar orthorhombic (Pca2₁) ZrO2 with (001) faces, 6 layers of cations thick, in a 1×2 cell, at its crystal's own lattice, with 3 × (OH⁻ added on the polarisation's positive face and H⁺ added on its negative one) in the cell", "series": ["A free film of polar orthorhombic (Pca2₁) ZrO2 with (001) faces, 6 layers of cations thick, in a 1×2 cell, at its crystal's own lattice. What changes is what cancels the polarisation's bound charge.", "A free film of polar orthorhombic (Pca2₁) ZrO2 with (001) faces, 6 layers of cations thick, in a 1×2 cell, at its crystal's own lattice, with n × (OH⁻ added on the polarisation's positive face and H⁺ added on its negative one) in the cell. What changes is the number n.", "A free film of a compound in the phase polar orthorhombic (Pca2₁) with (001) faces, 6 layers of cations thick, in a 1×2 cell, at its crystal's own lattice, with 3 × (OH⁻ added on the polarisation's positive face and H⁺ added on its negative one) in the cell. What changes is the compound."], "method": "Plane-wave PAW DFT in VASP 6.6.1, with static nuclei and a 600 eV cutoff, on a neutral periodic film of Zr24O51H6 with 14 Å of vacuum and a dipole correction. It was cut from the crystal's r²SCAN+rVV10 structure (indexed on a cell of 5.273, 5.062 and 5.085 Å at 90.0°, 90.0° and 90.0°), with a face of 5.062 × 10.546 Å at 90.0°. Energies are on a 2×1 k-mesh that is shifted off Γ. Levels are on a 2×1 one with Γ, which can miss a band's edge, and so are HSE06's energies, as differences from r²SCAN+rVV10's. One-shot HSE06 is HSE06's energy and levels on r²SCAN+rVV10's orbitals, without self-consistency. There is no vibrational energy, substrate or electrode. The learned potential PET-MAD, with an electrostatic term of ours, relaxed 972 arrangements of a face on 1 cut of the crystal, with the inside held, and then 48 whole films. It also relaxed 3 starts made from the forms that like films take at another thickness or strain, in a smaller cell or in a like compound. This film comes from such a start. With steps from PET-MAD, r²SCAN+rVV10 relaxed 6 structures, and this is the lowest that keeps the phase. The others ended +0.00, +0.04, +0.17, +0.20 and +0.39 eV from it. No larger cell was searched, and no other phase unless this film or a like one fell into it. Its cations were cut only as they can be in the face's smallest cell. Every atom was free, with no symmetry. The other functionals' values are single points on that structure and on its crystal's. By our own marks, a film keeps its phase if at most a twentieth of its middle layers' bonds break, as few are new, and as vectors they lie within 0.35 Å of the crystal's on average. A bond that moves by over 1.2 Å counts as broken.", "known_errors": ["We have no measured energy for this sort of ending.", "The crystals' ionisation energies in HSE06, one-shot or self-consistent, against 9 from photoemission on oxides and GaN: 7% off on average (our mark is 10%), and 3 are too large in size; the changes between them are 71% off (mark 50%), and 24 of 27 go the right way. This missed our marks.", "A search with twice the effort, from another seed, found a lower form, by over 0.02 J/m², in 3 of 34 films with an ending or moved ions that keep their phase. The largest gain was 0.09 J/m², or 8% of their mean surface energy.", "The records give the forms so found, but a film with no such start may have missed as much.", "With hydrogen on the faces, the levels depend on which of several nearly tied arrangements is lowest. In 33 of our first 94 watered films with several forms, those within 0.1 eV of each other differed by over 0.5 eV in the vacuum's step, and by up to 1.9 eV, or 30% of an ionisation energy.", "In PBEsol, Quantum ESPRESSO's energies for each area differ from VASP's by 1.1% on average, in 82 of our bare films.", "On average over the 319 of our bare ZrO2 films that had both, one-shot HSE06 differs from self-consistent HSE06 by 0.2% in the energy for each area, +0.05 eV (+0.6%) in the ionisation energy and +0.12 eV (+2.4%) in the gap."], "doubts": ["Some of these results are doubtful; see the notes after them."], "thickness_at_the_crystal's_density_nm": 1.53, "r²SCAN+rVV10_phase": "Of the 84 bonds that its middle has as cut, it has broken 4, and it has made 3 new. As vectors they lie 0.29 Å from the crystal's. The coordination there is 6.7. So it keeps its phase.", "energies": {"about": "The film's energy over that of its crystal and the gases, for the area of its two faces, so it's their mean. The cell takes up 3 H2O, as free molecules at 0 K.", "excess_energy_J_per_m2": {"r²SCAN+rVV10": 0.951, "r²SCAN": 0.772, "PBEsol": 0.721, "LDA": 0.8, "one-shot HSE06": 0.729, "HSE06": 0.727, "spread_as_percent_of_the_main_value": 24}, "the_compound's_usual_phase": "monoclinic (P2₁/c)", "the_film's_energy_over_that_phase's_crystal_and_the_gases_meV_per_cation": {"r²SCAN+rVV10": 298.9, "r²SCAN": 264.4, "PBEsol": 252.6, "LDA": 262.1, "one-shot HSE06": 264.7, "HSE06": 264.7}, "its_own_crystal's_part_of_that_meV_per_cation": {"r²SCAN+rVV10": 34.8, "r²SCAN": 50.0, "PBEsol": 52.3, "LDA": 40.1, "one-shot HSE06": 62.4, "HSE06": 62.7}, "energy_of_the_change_from_the_bare_film_eV": {"for": "each pair of charges", "r²SCAN+rVV10": -1.712, "r²SCAN": -1.453, "PBEsol": -1.448, "LDA": -1.994, "one-shot HSE06": -1.217, "HSE06": -1.218, "methods_agree_on_the_sign": "yes"}}, "r²SCAN+rVV10_stress": {"about": "The film's stress beyond its crystal's, as the mean of its two faces. It's positive where a face would shrink, and x is along the cell's first axis.", "excess_stress_N_per_m": {"xx": 0.93, "yy": 1.23, "xy": -2.0}}, "r²SCAN+rVV10_polarisation": {"the_crystal's_bound_charge_by_formal_charges": "1.82 e on each face of the cell (55 μC/cm²), positive on the bottom", "opposite_charge_of_the_moved_ions_e": 3}, "levels_eV": {"the_top's_vacuum_over_the_bottom's": {"r²SCAN+rVV10": -0.45, "r²SCAN": -0.45, "PBEsol": -0.45, "LDA": -0.47, "HSE06": -0.5}, "about_the_edges": "Against the vacuum beside each face. The film's own edges are its last filled and first empty levels, wherever in the film they lie. The crystal's edges are those of the bulk, placed by the mean potential at the middle layers' cations, so they leave out surface states and confinement.", "the_film's_own_edges": {"r²SCAN+rVV10": {"top": {"ionisation_energy": 6.86, "electron_affinity": 2.54}, "bottom": {"ionisation_energy": 7.32, "electron_affinity": 3.0}, "gap": 4.32}, "one-shot HSE06": {"top": {"ionisation_energy": 7.61, "electron_affinity": 2.08}, "bottom": {"ionisation_energy": 8.08, "electron_affinity": 2.54}, "gap": 5.54}, "HSE06": {"top": {"ionisation_energy": 7.6, "electron_affinity": 2.16}, "bottom": {"ionisation_energy": 8.11, "electron_affinity": 2.66}, "gap": 5.45}}, "the_crystal's_edges": {"r²SCAN+rVV10": {"top": {"ionisation_energy": 6.83, "electron_affinity": 2.45}, "bottom": {"ionisation_energy": 7.29, "electron_affinity": 2.91}, "gap": 4.38}, "one-shot HSE06": {"top": {"ionisation_energy": 7.58, "electron_affinity": 1.97}, "bottom": {"ionisation_energy": 8.04, "electron_affinity": 2.43}, "gap": 5.61}, "HSE06": {"top": {"ionisation_energy": 7.57, "electron_affinity": 2.07}, "bottom": {"ionisation_energy": 8.07, "electron_affinity": 2.57}, "gap": 5.5}}}, "r²SCAN+rVV10_structure": {"about": "Coordinations are Hoppe's effective ones, with their weighted bond lengths. An anion's charge is Bader's, with its hydrogens'. A face's anions are those down to 1.2 Å under its outer layer of cations.", "space_group_within_0.05_A": "P1", "its_cut_leaves_two_like_faces": false, "the_crystal": {"coordination": 6.8, "bond_A": 2.148, "bader_charge_e": 2.68, "anions": ["8 O on 3 cations at 2.12 Å, -1.33 e", "8 O on 4 cations at 2.19 Å, -1.35 e"]}, "layers_of_cations_from_the_top": {"coordination": [5.5, 6.6, 6.7, 6.7, 6.7, 5.8], "bond_A": [2.088, 2.148, 2.148, 2.147, 2.147, 2.108], "bader_charge_e": [2.64, 2.67, 2.68, 2.68, 2.67, 2.65]}, "spacings_between_them_A": [2.542, 2.574, 2.549, 2.551, 2.545], "their_changes_from_the_crystal's_percent": [0.0, 1.2, 0.3, 0.3, 0.1], "each_face's_anions_and_any_foreign_ones_inside": {"top": ["2 O on 2 cations at 2.00 Å, -1.26 e", "3 O on 3 cations at 2.12 Å, -1.32 e", "2 O on 4 cations at 2.20 Å, -1.36 e", "1 OH on 1 cation at 1.98 Å, -0.66 e", "2 OH on 2 cations at 2.24 Å, -0.69 e"], "bottom": ["3 O on 2 cations at 2.00 Å, -1.28 e", "1 O on 3 cations at 2.08 Å, -1.31 e", "2 O on 4 cations at 2.22 Å, -1.36 e", "3 OH on 2 cations at 2.21 Å, -0.69 e"]}, "cell_A": [[5.062, 0.0, 0.0], [0.0, 10.546, 0.0], [0.0, 0.0, 30.6]], "fractional_positions": {"H": "0.3878 0.6744 0.7712; 0.4382 0.3664 0.7701; 0.0180 0.4748 0.7620; 0.9245 0.0020 0.2467; 0.7754 0.4666 0.2424; 0.4133 0.1942 0.2288", "O": "0.8275 0.4850 0.7616; 0.3444 0.3929 0.7442; 0.3756 0.6704 0.7399; 0.3981 0.1248 0.7392; 0.9427 0.9152 0.7210; 0.8257 0.6656 0.6836; 0.8563 0.1731 0.6829; 0.9687 0.4160 0.6740; 0.4536 0.8776 0.6662; 0.4623 0.3632 0.6616; 0.3700 0.6153 0.6587; 0.3763 0.1207 0.6547; 0.0061 0.8249 0.6292; 0.8654 0.0698 0.6031; 0.8663 0.5714 0.5981; 0.0194 0.3154 0.5914; 0.5121 0.8714 0.5790; 0.4957 0.3842 0.5776; 0.3939 0.6307 0.5740; 0.4327 0.1358 0.5736; 0.0727 0.9354 0.5433; 0.8982 0.6858 0.5200; 0.9066 0.1820 0.5152; 0.0537 0.4369 0.5104; 0.5554 0.8797 0.4943; 0.5325 0.3699 0.4933; 0.4384 0.1214 0.4902; 0.4648 0.6178 0.4898; 0.1131 0.8144 0.4597; 0.9367 0.0654 0.4379; 0.9401 0.5688 0.4316; 0.0979 0.3114 0.4290; 0.5956 0.8713 0.4108; 0.5725 0.3831 0.4099; 0.5049 0.1344 0.4069; 0.4762 0.6304 0.4048; 0.1554 0.9373 0.3780; 0.9775 0.6888 0.3542; 0.1364 0.4435 0.3498; 0.9822 0.1799 0.3473; 0.6441 0.8836 0.3283; 0.6084 0.3671 0.3278; 0.5234 0.1187 0.3225; 0.5426 0.6225 0.3173; 0.1928 0.8296 0.2953; 0.1528 0.3093 0.2736; 0.0291 0.0608 0.2642; 0.0255 0.5846 0.2621; 0.6307 0.4056 0.2457; 0.6670 0.8610 0.2451; 0.5573 0.1384 0.2369", "Zr": "0.6432 0.5054 0.7049; 0.6327 0.0248 0.7022; 0.2088 0.2522 0.6993; 0.1398 0.7710 0.6955; 0.6496 0.7251 0.6221; 0.6883 0.2420 0.6190; 0.2007 0.4801 0.6178; 0.2179 0.9826 0.6107; 0.7075 0.0208 0.5374; 0.7116 0.5152 0.5358; 0.2499 0.2696 0.5319; 0.2592 0.7668 0.5280; 0.7492 0.7325 0.4538; 0.7490 0.2378 0.4529; 0.2830 0.4821 0.4479; 0.2991 0.9830 0.4453; 0.7931 0.0209 0.3719; 0.7747 0.5194 0.3684; 0.3204 0.2662 0.3652; 0.3403 0.7718 0.3610; 0.8483 0.7419 0.2871; 0.3132 0.4763 0.2859; 0.7981 0.2379 0.2837; 0.4219 0.9787 0.2771"}}, "notes_on_the_results": {"doubts": ["By formal charges, the crystal's polarisation and any moved ions leave over 11 μC/cm² on each face. So its energy and stress include those of the field and the changed polarisation throughout it, and aren't its faces' own.", "It seems to have split into two opposed polar domains, so no shift is given.", "The bare film leaves this phase, so the energy of the change from it includes that, and is only rough. "]}, "run_times": ["a crystal's r²SCAN+rVV10 relaxation in VASP, with steps from PET-MAD, 10 runs (12 to 24 atoms): 274 to 1,537 s each on 16 vCPUs (AMD EPYC, Intel Xeon).", "a search of the faces with the learned potential PET-MAD, 5 runs (36 to 81 atoms): 276 to 723 s each on 16 vCPUs (AMD EPYC, Intel Xeon).", "a film's r²SCAN+rVV10 relaxation in VASP, with steps from PET-MAD, 17 runs (36 to 81 atoms): 654 to 2,523 s each on 16 vCPUs (AMD EPYC, Intel Xeon).", "a film's r²SCAN+rVV10 relaxation in VASP, with steps from PET-MAD (81 atoms): 735 s on 32 vCPUs (Intel Xeon).", "relaxations with the learned potential PET-MAD, 4 runs (36 to 81 atoms): 42 to 82 s each on 8 vCPUs (AMD EPYC, Intel Xeon).", "a film's single points in VASP, in r²SCAN+rVV10, r²SCAN, PBEsol and the LDA, with Bader's charges by critic2, 2 runs (36 to 81 atoms): 558 to 1,717 s each on 16 vCPUs (AMD EPYC, Intel Xeon).", "a film's one-shot HSE06 single point in VASP, after one in r²SCAN+rVV10 (81 atoms): 799 s on 32 vCPUs (AMD EPYC).", "a film's HSE06 single point in VASP, after one in r²SCAN+rVV10, 2 runs (36 to 81 atoms): 1,813 to 4,615 s each on 32 vCPUs (AMD EPYC).", "a crystal's single points in VASP, in r²SCAN+rVV10, r²SCAN, PBEsol and the LDA, with Bader's charges by critic2, 2 runs (12 to 24 atoms): 222 to 511 s each on 8 vCPUs (AMD EPYC).", "a crystal's one-shot HSE06 single point in VASP, after one in r²SCAN+rVV10 (24 atoms): 177 s on 16 vCPUs (AMD EPYC).", "a crystal's HSE06 single point in VASP, after one in r²SCAN+rVV10, 3 runs (12 to 24 atoms): 675 to 1,197 s each on 32 vCPUs (AMD EPYC, Intel Xeon).", "a crystal's single points in VASP, in r²SCAN+rVV10, r²SCAN, PBEsol and the LDA, with Bader's charges by critic2, 2 runs (12 atoms): 179 to 240 s each on 16 vCPUs (AMD EPYC).", "a crystal's one-shot HSE06 single point in VASP, after one in r²SCAN+rVV10, 3 runs (12 atoms): 152 to 197 s each on 8 vCPUs (AMD EPYC).", "a film's one-shot HSE06 single point in VASP, after one in r²SCAN+rVV10 (36 atoms): 393 s on 16 vCPUs (AMD EPYC).", "a crystal's HSE06 single point in VASP, after one in r²SCAN+rVV10 (12 atoms): 718 s on 16 vCPUs (AMD EPYC).", "a crystal's r²SCAN+rVV10 relaxation in VASP, with steps from PET-MAD, 2 runs (12 atoms): 330 to 446 s each on 8 vCPUs (Intel Xeon).", "a molecule's r²SCAN+rVV10 relaxation in VASP, and its single points in the other functionals (3 atoms): 457 s on 16 vCPUs (AMD EPYC)."]}